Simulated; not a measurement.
{"formula": "Nb2RhAu", "space_group": "P4/mmm", "property": "Mössbauer parameters", "of": {"nucleus": "197Au"}, "method": {"name": "r²SCAN", "program": "dft", "known_error": "Those of linear gold(I) were 11 to 38% too small, and those of square-planar gold(III) up to 1.9 mm/s off, most of all where the measured one is near zero."}, "notes": ["Spin–orbit coupling is left out, which can move the gradients at and beside Au. In our tests it moved some heavy elements' by next to nothing, and Bi's in Bi₂Se₃ by over half.", "The line was fitted to shifts from −1.47 to +2.45 mm/s, so one outside that range may be further off."], "values": {"sites": {"Au": {"isomer_shift_mm_per_s": null, "quadrupole_splitting_mm_per_s": -2.45, "Vzz_1e21_V_per_m2": -23.1, "asymmetry": 0, "Vzz_axis": "along c"}}}, "structure": {"cell": {"a": 2.831, "c": 8.22}, "sites": [["Nb", "2g", 0, 0, 0.2332], ["Rh", "1c", 0.5, 0.5, 0], ["Au", "1d", 0.5, 0.5, 0.5]], "relaxed_in": "r²SCAN", "starting_structure": "a calculated one from the Alexandria database"}, "ground_state": {"method": "r²SCAN", "program": "dft", "energy_above_hull_meV_per_atom": 14, "magnetic_order": "none"}, "notes_on_the_results": {"notes": ["The parameters are for atoms at rest. Velocities are for the γ ray of 77.3 keV. The splitting has the sign of eQVzz, for the ground level's tabulated quadrupole moment Q of +547 mb (Stone, IAEA, INDC(NDS)-0833, 2021).", "At Au the isomer shift comes out as +3.56 mm/s.", "By Löwdin's projections in the DFT code, Au's d orbitals hold 9.55 electrons, and dxy + dx²−y² − (dxz + dyz)/2 − dz² is +0.05, with z along the axis of Vzz. These counts move charge from anions to cations, so they compare only between sites with like neighbours, and to about 0.03 electron. A positive imbalance makes Vzz more positive, but uneven p orbitals, which aren't counted, often outweigh it.", "The isomer shift is against a source in Pt, from the density at the nucleus by a straight line that is fitted to the measured shifts of 12 sites. It misses those by nearly a fifth of their range, so the shift isn't given as a value."]}, "run_times": {"this_property": ["r²SCAN single point with electric field gradients (4 atoms, 15,138 k-points): 2.4 min on 4 vCPUs (Intel Xeon).", "r²SCAN single point with electric field gradients on a coarser k-mesh as a check (4 atoms, 5,600 k-points): 50 s on 4 vCPUs (Intel Xeon).", "r²SCAN single point (4 atoms, 3,240 k-points): 21 s on 4 vCPUs (AMD EPYC).", "Together these used 14 vCPU-minutes."]}}